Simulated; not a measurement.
{"formula": "BaHo2ZnO5", "space_group": "Pnma", "property": "Bader charges", "method": {"name": "r²SCAN, with Bader's analysis of the density", "program": "our DFT code", "known_error": "In our tests on ten compounds of lanthanides with 4f in the core, our DFT code's charge on the lanthanide was 0.03 to 0.08 e higher than VASP's, and no other element's differed by more."}, "notes": ["A Bader charge is not an oxidation state: in a salt it's usually smaller, and in an alloy it also counts how the atoms share the space.", "Our own script averages the atoms' charges, and gives any maximum of the density on a bond between two like atoms of a non-metal or metalloid to those atoms.", "The remaining notes are on the crystal's structure and ground state.", "Ho is calculated as trivalent, with its 4f electrons held in the core, so their moment and levels are left out. Its PAW file is pslibrary's, regenerated with an added f projector that was set by agreement with VASP.", "The gap in r²SCAN is usually too narrow, but the 4f levels that are left out, above all Pr's and Tb's, can really lie inside a wide gap, and make the real one narrower still."], "values": {"mean_charges_e": {"Ba": 1.54, "Ho": 2.15, "Zn": 1.23, "O": -1.41}, "mean_basin_volumes_Å3": {"Ba": 22.6, "Ho": 12.6, "Zn": 9.3, "O": 13.1}}, "structure": {"cell": {"a": 12.267, "b": 5.682, "c": 7.028}, "sites": [["Ba", "4c", 0.1005, 0.25, 0.0775], ["Ho", "4c", 0.2079, 0.25, 0.6205], ["Ho", "4c", 0.4255, 0.25, 0.9006], ["Zn", "4c", 0.3492, 0.25, 0.309], ["O", "4c", 0.3988, 0.25, 0.5758], ["O", "8d", 0.0658, 0.5021, 0.6651], ["O", "8d", 0.2247, 0.0008, 0.3594]], "relaxed_in": "r²SCAN", "starting_structure": "a measured one from the Crystallography Open Database"}, "ground_state": {"method": "r²SCAN", "program": "our DFT code", "energy_above_hull_meV_per_atom": 0, "magnetic_order_without_4f_moments": "none"}, "run_times": {"this_property": ["Our DFT code, r²SCAN single point with Bader charges (36 atoms, 80 k-points): 23 s on 16 vCPUs (AMD EPYC)."]}}